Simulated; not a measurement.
{"formula": "Er3Al2", "space_group": "P4_2/mnm", "property": "phonon spectrum", "method": {"name": "harmonic phonons by finite displacements in r²SCAN", "program": "Our DFT code for the forces and phonopy 4.13 for the interpolation, with our own scripts for the force constants and sums", "known_error": "In our tests on crystals that r²SCAN makes magnetic metals, the highest optical frequency at Γ, without any longitudinal shift, was typically 4% from the measured one and at worst 19% (12 crystals), but it gave a stable ferromagnet (hcp Co) a large imaginary mode in two programs."}, "notes": ["The force constants are from frozen waves at 8 distinct wavevectors, on a superlattice that is at least 15 Å across.", "Its magnetic state has less symmetry than its space group, as has any distortion that comes with it, which can split modes, and where it makes two kinds of one named point, the softer is listed.", "The electrons are smeared by 0.15 eV, which weakens any anomaly that comes from the Fermi surface.", "The sums over the modes are given whether or not the crystal survives to each temperature, and leave out anharmonicity, thermal expansion, the electrons' part and the spins' part.", "The sums also lack the part of the 4f electrons that are held in the core.", "The k-points can move a metal's low modes far: in our tests a denser mesh raised one by half in one metal, and made a large imaginary one real in another.", "The spectrum is that of this magnetic state, and weak moments that the real metal lacks could hide an instability.", "An instability that the Fermi surface causes between the calculated wavevectors could be missed, as could a weak one to a uniform strain.", "The Debye temperature is that of a Debye spectrum with the same mean frequency, and can lie far from the usual one, which rests on the sound waves.", "The dispersion's lines are in the reciprocal axes of the conventional cell, and run from Γ up to the wave that doubles the primitive cell. A point with * is interpolated, which is least sure for the lowest branches, and can make a real mode imaginary. The moments make some equivalent directions unlike. Each line is only one of those, and its indices don't say which.", "Our tests of these vibrations against measurement had no crystal with a partly filled 4f shell in the core.", "The remaining notes are on the crystal's structure and ground state.", "Er is calculated as trivalent, with its 4f electrons held in the core, so their moment and levels are left out. Its PAW file is pslibrary's, regenerated with an added f projector that was set by agreement with VASP."], "caution": "The crystal's structure or ground state is in some doubt; see the notes after the results.", "values": {"has_imaginary_modes": false, "highest_frequency_cm-1": 311, "optical_frequencies_at_gamma_cm-1": [52, 57, 58, 65, 68, 70, 70, 71, 72, 73, 73, 74, 77, 78, 79, 85, 86, 89, 89, 89, 89, 92, 92, 93, 93, 94, 95, 95, 100, 101, 102, 107, 110, 187, 204, 205, 209, 215, 215, 216, 217, 219, 220, 222, 223, 224, 224, 232, 232, 232, 235, 236, 246, 299, 300, 305, 311], "frequencies_at_zone_boundary_cm-1": {"X": [45, 45, 48, 48, 59, 59, 62, 62, 73, 73, 74, 74, 75, 75, 77, 77, 81, 81, 82, 82, 85, 85, 87, 87, 91, 91, 92, 92, 93, 93, 99, 99, 101, 101, 105, 105, 196, 196, 207, 207, 217, 217, 217, 217, 218, 218, 222, 222, 226, 226, 231, 231, 234, 234, 240, 240, 301, 301, 305, 305], "Z": [48, 48, 52, 52, 57, 57, 66, 66, 66, 66, 70, 70, 76, 76, 77, 77, 78, 78, 80, 80, 85, 85, 87, 87, 88, 88, 93, 93, 93, 93, 97, 97, 103, 103, 105, 105, 198, 198, 198, 198, 212, 212, 215, 215, 219, 219, 222, 222, 227, 227, 229, 229, 233, 233, 233, 233, 300, 300, 306, 306], "M": [50, 50, 50, 50, 58, 58, 65, 65, 66, 66, 72, 72, 77, 77, 80, 80, 81, 81, 81, 81, 82, 82, 92, 92, 92, 92, 92, 92, 97, 97, 100, 100, 102, 102, 102, 102, 200, 200, 205, 205, 215, 215, 216, 216, 216, 216, 222, 222, 226, 226, 235, 235, 236, 236, 239, 239, 300, 300, 306, 306], "R": [50, 50, 50, 50, 59, 59, 60, 60, 66, 66, 70, 70, 73, 73, 76, 76, 79, 79, 80, 80, 88, 88, 92, 92, 93, 93, 93, 93, 97, 97, 101, 101, 102, 102, 105, 105, 196, 196, 199, 199, 215, 215, 217, 217, 219, 219, 220, 220, 225, 225, 228, 228, 233, 233, 234, 234, 301, 301, 304, 304], "A": [52, 52, 53, 53, 58, 58, 59, 59, 62, 62, 68, 68, 74, 74, 79, 79, 82, 82, 85, 85, 86, 86, 87, 87, 90, 90, 94, 94, 97, 97, 97, 97, 105, 105, 111, 111, 198, 198, 199, 199, 211, 211, 215, 215, 216, 216, 222, 222, 229, 229, 230, 230, 232, 232, 233, 233, 299, 299, 305, 305]}, "dispersion_cm-1": {"(ζ, 0, 0)": {"ζ = 0": [0, 0, 0, 52, 57, 58, 65, 68, 70, 70, 71, 72, 73, 73, 74, 77, 78, 79, 85, 86, 89, 89, 89, 89, 92, 92, 93, 93, 94, 95, 95, 101, 101, 102, 107, 110, 187, 204, 205, 209, 215, 215, 216, 217, 219, 220, 222, 223, 224, 224, 232, 232, 232, 235, 236, 246, 299, 300, 305, 311], "ζ = 1/4*": [26, 26, 38, 52, 58, 61, 62, 65, 69, 71, 71, 73, 74, 75, 75, 78, 79, 80, 83, 84, 85, 89, 89, 90, 91, 91, 92, 94, 95, 95, 97, 99, 101, 102, 104, 108, 190, 202, 205, 209, 216, 216, 217, 217, 218, 221, 221, 223, 225, 225, 232, 232, 233, 236, 236, 244, 299, 302, 303, 309], "ζ = 1/2": [45, 45, 48, 48, 59, 59, 62, 62, 73, 73, 74, 74, 75, 75, 77, 77, 81, 81, 82, 82, 85, 85, 87, 87, 91, 91, 92, 92, 93, 93, 99, 99, 101, 101, 105, 105, 196, 196, 207, 207, 217, 217, 217, 217, 218, 218, 222, 222, 226, 226, 231, 231, 234, 234, 240, 240, 301, 301, 305, 305]}, "(ζ, ζ, 0)": {"ζ = 0": [0, 0, 0, 52, 57, 58, 65, 68, 70, 70, 71, 72, 73, 73, 74, 77, 78, 79, 85, 86, 89, 89, 89, 89, 92, 92, 93, 93, 94, 95, 95, 101, 101, 102, 107, 110, 187, 204, 205, 209, 215, 215, 216, 217, 219, 220, 222, 223, 224, 224, 232, 232, 232, 235, 236, 246, 299, 300, 305, 311], "ζ = 1/4*": [30, 36, 52, 53, 58, 61, 61, 66, 68, 70, 71, 73, 75, 75, 75, 79, 79, 80, 82, 83, 84, 86, 88, 90, 91, 91, 93, 94, 95, 97, 98, 99, 101, 101, 103, 106, 192, 202, 205, 208, 215, 215, 217, 218, 218, 219, 221, 223, 225, 226, 231, 233, 234, 235, 237, 243, 299, 302, 303, 308], "ζ = 1/2": [50, 50, 50, 50, 58, 58, 65, 65, 66, 66, 72, 72, 77, 77, 80, 80, 81, 81, 81, 81, 82, 82, 92, 92, 92, 92, 92, 92, 97, 97, 100, 100, 102, 102, 102, 102, 200, 200, 205, 205, 215, 215, 216, 216, 216, 216, 222, 222, 226, 226, 235, 235, 236, 236, 239, 239, 300, 300, 306, 306]}, "(0, 0, ζ)": {"ζ = 0": [0, 0, 0, 52, 57, 58, 65, 68, 70, 70, 71, 72, 73, 73, 74, 77, 78, 79, 85, 86, 89, 89, 89, 89, 92, 92, 93, 93, 94, 95, 95, 101, 101, 102, 107, 110, 187, 204, 205, 209, 215, 215, 216, 217, 219, 220, 222, 223, 224, 224, 232, 232, 232, 235, 236, 246, 299, 300, 305, 311], "ζ = 1/4*": [28, 28, 39, 53, 60, 60, 63, 63, 63, 72, 73, 73, 74, 75, 75, 76, 76, 81, 83, 84, 86, 87, 87, 87, 88, 92, 93, 93, 95, 96, 96, 97, 103, 103, 104, 108, 190, 201, 202, 206, 214, 214, 214, 219, 219, 219, 219, 224, 225, 225, 230, 230, 233, 233, 235, 241, 299, 300, 305, 309], "ζ = 1/2": [48, 48, 52, 52, 57, 57, 66, 66, 66, 66, 70, 70, 76, 76, 77, 77, 78, 78, 80, 80, 85, 85, 87, 87, 88, 88, 93, 93, 93, 93, 97, 97, 103, 103, 105, 105, 198, 198, 198, 198, 212, 212, 215, 215, 219, 219, 222, 222, 227, 227, 229, 229, 233, 233, 233, 233, 300, 300, 306, 306]}}, "density_of_states": {"bin_width_cm-1": 20, "percent_of_modes": [0, 1, 9, 19, 24, 7, 0, 0, 0, 4, 13, 16, 0, 0, 2, 5]}, "mean_frequency_cm-1": 141, "mean_frequency_by_element_cm-1": {"Er": 84, "Al": 226}, "debye_temperature_of_the_mean_frequency_K": 270, "widest_gap_cm-1": 76, "branch_groups": [{"branches": 36, "range_cm-1": [0, 111], "kinetic_energy_percent": {"Er": 97}}, {"branches": 20, "range_cm-1": [187, 246], "kinetic_energy_percent": {"Al": 95}}, {"branches": 4, "range_cm-1": [299, 311], "kinetic_energy_percent": {"Al": 98}}], "zero_point_energy_meV_per_atom": 26.2, "vibrational_free_energy_meV_per_atom": {"50 K": 25, "100 K": 19, "200 K": -5, "298 K": -41, "600 K": -193, "1000 K": -455}, "vibrational_entropy_J_per_K_mol_atoms": {"50 K": 6.2, "100 K": 15.9, "200 K": 30.0, "298 K": 39.3, "600 K": 56.3, "1000 K": 68.9}, "isochoric_heat_capacity_J_per_K_mol_atoms": {"50 K": 10.5, "100 K": 17.7, "200 K": 22.5, "298 K": 23.7, "600 K": 24.6, "1000 K": 24.8}, "isochoric_specific_heat_at_298_K_J_per_g_K": 0.214, "mean_on_site_force_constant_N_per_m": {"Er": 80, "Al": 85}, "rms_displacement_along_one_axis_at_298_K_Å": {"Er": 0.092, "Al": 0.093}, "rms_displacement_along_one_axis_at_0_K_Å": {"Er": 0.037, "Al": 0.055}, "rms_displacement_by_axis_at_298_K_Å": {"Er": {"c": 0.092, "perpendicular to c": 0.093}, "Al": {"c": 0.098, "perpendicular to c": 0.09}}}, "structure": {"cell": {"a": 8.119, "c": 7.536}, "sites": [["Er", "4d", 0, 0.5, 0.25], ["Er", "4f", 0.1515, 0.1515, 0], ["Er", "4g", 0.2986, 0.7014, 0], ["Al", "8j", 0.381, 0.381, 0.1976]], "relaxed_in": "r²SCAN", "starting_structure": "a calculated one from the Materials Project"}, "ground_state": {"method": "r²SCAN", "program": "our DFT code", "energy_above_hull_meV_per_atom": 12, "magnetic_order_without_4f_moments": "antiferromagnetic"}, "notes_on_the_results": {"notes": ["The zone's boundary is listed only where a wave doubles the cell. The softest mode there has 95% of its kinetic energy on Er, and moves the atoms mostly perpendicular to c. Er moves furthest.", "The forces are those of its calculated antiferromagnetic order at 0 K.", "The remaining notes are on the crystal's structure and ground state.", "Learned potentials relaxed some other structures of this formula and put them higher, and DFT didn't calculate them, so one may still be lower.", "Only some starts reach its moments, and DFT often gives such a metal moments that the real one lacks, so this one's may not be real. In the real crystal, ordered 4f spins can induce such weak moments, and set their order."]}, "run_times": {"this_property": ["Our DFT code, r²SCAN single point, 78 runs (spin-polarised): from 4.2 min (20 atoms, 256 k-points) to 41 min (40 atoms, 128 k-points) on 16 vCPUs, summing to 27 h.", "phonopy, phonon spectrum and thermal properties from given force constants (20 atoms): 1 s on 4 vCPUs (AMD EPYC).", "phonopy, phonon density of states from given force constants (20 atoms): 1 s on 4 vCPUs (AMD EPYC).", "phonopy, phonon dispersion from given force constants (20 atoms): 1 s on 4 vCPUs (AMD EPYC).", "Together these used 433 vCPU-hours."]}}